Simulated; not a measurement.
{"formula": "C13H16Br2Zr", "space_group": "P-1", "property": "electric field gradients and quadrupole couplings", "method": {"name": "r²SCAN+rVV10", "program": "dft", "known_error": "In our tests on 74 crystals, 83 quadrupole couplings of various elements lay typically 10% from the measured ones, and within 25% four times in five, though small ones can be far off."}, "notes": ["The gradients are for atoms at rest. Vzz is the tensor's principal value of largest size. A coupling is the size of eQVzz/h, for the isotope's tabulated quadrupole moment Q (Stone, IAEA, INDC(NDS)-0833, 2021). A site's number counts its element's sites in the structure's order.", "Our tests had no ²H. Where water or a CH₃, NH₃ or NH₄ group turns, a measured coupling is an average, and can be far smaller.", "The remaining notes are on the crystal's structure and ground state.", "In a crystal of molecules, the gap in r²SCAN+rVV10 was typically 35 to 45% narrower than by G₀W₀ in our tests."], "caution": "Some of these results are doubtful; see the notes after them.", "values": {"sites": {"Zr": {"Vzz_1e21_V_per_m2": -4.17, "asymmetry": 0.4, "isotope": "91Zr", "quadrupole_coupling_size_MHz": 17.8, "highest_NQR_line_MHz": 5.18}, "C1": {"Vzz_1e21_V_per_m2": 2.14, "asymmetry": 0.18}, "C2": {"Vzz_1e21_V_per_m2": 2.62, "asymmetry": 0.19}, "C3": {"Vzz_1e21_V_per_m2": 3.23, "asymmetry": 0.23}, "C4": {"Vzz_1e21_V_per_m2": 2.82, "asymmetry": 0.22}, "C5": {"Vzz_1e21_V_per_m2": 2.5, "asymmetry": 0.17}, "C6": {"Vzz_1e21_V_per_m2": 1.36, "asymmetry": 0.37}, "C7": {"Vzz_1e21_V_per_m2": 2.29, "asymmetry": 0.39}, "C8": {"Vzz_1e21_V_per_m2": 0.75, "asymmetry": 0.55}, "C9": {"Vzz_1e21_V_per_m2": -0.52, "asymmetry": 0.52}, "C10": {"Vzz_1e21_V_per_m2": 2.34, "asymmetry": 0.33}, "C11": {"Vzz_1e21_V_per_m2": 3.8, "asymmetry": 0.16}, "C12": {"Vzz_1e21_V_per_m2": 0.58, "asymmetry": 0.64}, "C13": {"Vzz_1e21_V_per_m2": 2.21, "asymmetry": 0.25}, "H1": {"Vzz_1e21_V_per_m2": 2.85, "asymmetry": 0.06, "isotope": "2H", "quadrupole_coupling_size_MHz": 0.197, "highest_NQR_line_MHz": 0.151}, "H2": {"Vzz_1e21_V_per_m2": 2.99, "asymmetry": 0.04, "isotope": "2H", "quadrupole_coupling_size_MHz": 0.207, "highest_NQR_line_MHz": 0.157}, "H3": {"Vzz_1e21_V_per_m2": 3.01, "asymmetry": 0.06, "isotope": "2H", "quadrupole_coupling_size_MHz": 0.208, "highest_NQR_line_MHz": 0.159}, "H4": {"Vzz_1e21_V_per_m2": 2.85, "asymmetry": 0.06, "isotope": "2H", "quadrupole_coupling_size_MHz": 0.197, "highest_NQR_line_MHz": 0.151}, "H5": {"Vzz_1e21_V_per_m2": 3.01, "asymmetry": 0.05, "isotope": "2H", "quadrupole_coupling_size_MHz": 0.208, "highest_NQR_line_MHz": 0.159}, "H6": {"Vzz_1e21_V_per_m2": 2.78, "asymmetry": 0.03, "isotope": "2H", "quadrupole_coupling_size_MHz": 0.192, "highest_NQR_line_MHz": 0.146}, "H7": {"Vzz_1e21_V_per_m2": 2.89, "asymmetry": 0.09, "isotope": "2H", "quadrupole_coupling_size_MHz": 0.2, "highest_NQR_line_MHz": 0.155}, "H8": {"Vzz_1e21_V_per_m2": 2.79, "asymmetry": 0.02, "isotope": "2H", "quadrupole_coupling_size_MHz": 0.193, "highest_NQR_line_MHz": 0.146}, "H9": {"Vzz_1e21_V_per_m2": 2.77, "asymmetry": 0.03, "isotope": "2H", "quadrupole_coupling_size_MHz": 0.192, "highest_NQR_line_MHz": 0.145}, "H10": {"Vzz_1e21_V_per_m2": 2.85, "asymmetry": 0.07, "isotope": "2H", "quadrupole_coupling_size_MHz": 0.197, "highest_NQR_line_MHz": 0.151}, "H11": {"Vzz_1e21_V_per_m2": 2.89, "asymmetry": 0.05, "isotope": "2H", "quadrupole_coupling_size_MHz": 0.199, "highest_NQR_line_MHz": 0.152}, "H12": {"Vzz_1e21_V_per_m2": 2.79, "asymmetry": 0.03, "isotope": "2H", "quadrupole_coupling_size_MHz": 0.193, "highest_NQR_line_MHz": 0.146}, "H13": {"Vzz_1e21_V_per_m2": 2.88, "asymmetry": 0.05, "isotope": "2H", "quadrupole_coupling_size_MHz": 0.199, "highest_NQR_line_MHz": 0.152}, "H14": {"Vzz_1e21_V_per_m2": 2.79, "asymmetry": 0.02, "isotope": "2H", "quadrupole_coupling_size_MHz": 0.193, "highest_NQR_line_MHz": 0.146}, "H15": {"Vzz_1e21_V_per_m2": 2.77, "asymmetry": 0.03, "isotope": "2H", "quadrupole_coupling_size_MHz": 0.191, "highest_NQR_line_MHz": 0.145}, "H16": {"Vzz_1e21_V_per_m2": 2.79, "asymmetry": 0.03, "isotope": "2H", "quadrupole_coupling_size_MHz": 0.193, "highest_NQR_line_MHz": 0.146}, "Br1": {"Vzz_1e21_V_per_m2": 17.3, "asymmetry": 0.95, "Vzz_axis": "towards a neighbouring Zr", "isotope": "79Br", "quadrupole_coupling_size_MHz": 129, "highest_NQR_line_MHz": 73.8}, "Br2": {"Vzz_1e21_V_per_m2": 18.6, "asymmetry": 0.64, "Vzz_axis": "towards a neighbouring Zr", "isotope": "79Br", "quadrupole_coupling_size_MHz": 139, "highest_NQR_line_MHz": 74.2}}}, "structure": {"cell": {"a": 6.787, "b": 9.368, "c": 11.501, "alpha": 91.32, "beta": 104.32, "gamma": 103.94}, "sites": [["Zr", "2i", 0.1466, 0.1974, 0.2472], ["C", "2i", 0.0766, 0.9521, 0.3353], ["C", "2i", 0.1334, 0.9267, 0.2277], ["C", "2i", 0.1478, 0.3831, 0.0862], ["C", "2i", 0.1723, 0.4834, 0.1809], ["C", "2i", 0.2542, 0.0445, 0.4176], ["C", "2i", 0.3028, 0.303, 0.0859], ["C", "2i", 0.3441, 0.0057, 0.2424], ["C", "2i", 0.3831, 0.6297, 0.379], ["C", "2i", 0.3892, 0.5512, 0.2629], ["C", "2i", 0.4193, 0.0794, 0.3605], ["C", "2i", 0.4747, 0.3265, 0.1892], ["C", "2i", 0.4809, 0.3382, 0.8038], ["C", "2i", 0.485, 0.421, 0.2863], ["H", "2i", 0, 0.3523, 0.0175], ["H", "2i", 0.0322, 0.8622, 0.1467], ["H", "2i", 0.0764, 0.0899, 0.6491], ["H", "2i", 0.0419, 0.5285, 0.188], ["H", "2i", 0.2617, 0.0845, 0.5076], ["H", "2i", 0.2828, 0.558, 0.426], ["H", "2i", 0.2896, 0.2268, 0.0106], ["H", "2i", 0.3201, 0.2968, 0.7471], ["H", "2i", 0.3234, 0.7275, 0.3599], ["H", "2i", 0.3965, 0.575, 0.6299], ["H", "2i", 0.4327, 0.0091, 0.176], ["H", "2i", 0.4157, 0.7421, 0.8028], ["H", "2i", 0.4243, 0.8515, 0.6004], ["H", "2i", 0.4507, 0.7556, 0.1752], ["H", "2i", 0.4579, 0.3352, 0.5614], ["H", "2i", 0.4743, 0.3912, 0.8877], ["Br", "2i", 0.0074, 0.6988, 0.5916], ["Br", "2i", 0.2142, 0.9124, 0.9145]], "relaxed_in": "r²SCAN+rVV10", "starting_structure": "a measured one from the Crystallography Open Database"}, "ground_state": {"method": "r²SCAN+rVV10", "program": "dft", "energy_above_hull_meV_per_atom": 127, "magnetic_order": "none"}, "notes_on_the_results": {"notes": ["By Löwdin's projections, Br1's p orbital along the axis of Vzz holds 1.70 electrons, and the two across it 1.88 each on average; Br2's p orbital along the axis of Vzz holds 1.69 electrons, and the two across it 1.89 each on average. These counts move charge from anions to cations, so they compare only between sites with like neighbours, and to about 0.03 electron. In our tests an imbalance of under 0.2 electron followed the gradient poorly.", "Where the asymmetry is near 1, Vzz's sign and axis say little."]}, "run_times": {"this_property": ["r²SCAN+rVV10 single point with electric field gradients (64 atoms, 72 k-points): 27 s on 16 vCPUs (AMD EPYC).", "r²SCAN+rVV10 single point (64 atoms, 72 k-points): 76 s on 16 vCPUs (Intel Xeon).", "Together these used 27 vCPU-minutes."]}}